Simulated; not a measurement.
{"formula": "CsLiRe2O8", "space_group": "P-3m1", "property": "orbital make-up of the electronic states", "method": {"name": "r²SCAN, with Löwdin's projections of the states", "program": "our DFT code", "known_error": "In our tests on 61 crystals, our DFT code and VASP agreed within 0.05 eV on a centre and 1 point on a share nine times in ten, but another choice of orbitals often changes a share by 10 to 60% of itself, and typically moves a centre by 0.1 eV, or by 0.3 for an early metal's d and 0.7 for a metal's p."}, "notes": ["Our DFT code projects the states on free atoms' orbitals, made orthogonal by Löwdin's method, and our own script averages over energy, so counts and shares are approximate.", "A shell's centre is the mean energy of the middle 80% of its filled states, over all its element's atoms, and its marks are the means around their 10% and 90% points. Its count includes its share of the bonds, so a formally empty shell has one too.", "What a shell has below the lowest energy that is counted, as in the 2s bands of N, O and F, is left out, so its count can be short.", "Energies are from the valence-band top, and states are counted down to −12 eV, or −17 for Cs 5p. A shell may have gaps between its marks, so its centre is a mean and needn't be a level. Weight in a distant band can pull a mark far out, and the centre too.", "The shares of the highest filled and the lowest empty state are means over any states that are degenerate with them. Those within 0.3 eV can differ, since a flatter band nearby can outweigh that state.", "The rest of the states lies in shells that aren't named, such as most elements' outer s, or in no orbital, as between the atoms. Most metals' empty p shells aren't projected on, so their neighbours' counts and shares take in part of that weight.", "The empty d shell of Cs isn't projected on, so the other atoms' shares take in part of that weight.", "These states are calculated without spin–orbit coupling, which would split Cs 5p and Re 5d.", "The remaining notes are on the crystal's structure and ground state.", "The gap in r²SCAN is typically 20 to 30% too narrow, by our tests."], "values": {"filled_shells": {"Cs 5p": {"electrons_per_atom": 6.0, "centre_eV": -5.26, "lower_mark_eV": -5.5, "upper_mark_eV": -3.7}, "Re 5d": {"electrons_per_atom": 3.9, "centre_eV": -3.93, "lower_mark_eV": -4.5, "upper_mark_eV": -3.6}, "O 2p": {"electrons_per_atom": 4.7, "centre_eV": -1.79, "lower_mark_eV": -4.2, "upper_mark_eV": -0.3}}, "shares_within_0.3_eV_of_the_valence_band_top_percent": {"O 2p": 99, "the rest": 1}, "shares_within_0.3_eV_of_the_conduction_band_bottom_percent": {"Re 5d": 49, "O 2p": 46, "the rest": 5}, "shares_of_the_highest_filled_state_percent": {"O 2p": 99, "the rest": 1}, "shares_of_the_lowest_empty_state_percent": {"Re 5d": 50, "O 2p": 45, "the rest": 5}}, "structure": {"cell": {"a": 5.807, "c": 7.869}, "sites": [["Cs", "1a", 0, 0, 0], ["Li", "1b", 0, 0, 0.5], ["Re", "2d", "1/3", "2/3", 0.2734], ["O", "2d", "1/3", "2/3", 0.0534], ["O", "6i", 0.1704, 0.8296, 0.3425]], "relaxed_in": "r²SCAN", "starting_structure": "a calculated one from the Alexandria database"}, "ground_state": {"method": "r²SCAN", "program": "our DFT code", "energy_above_hull_meV_per_atom": 12, "magnetic_order": "none"}, "notes_on_the_results": {"notes": ["The highest energy at which Cs 5p holds most of the states is −5.26 eV, and the next band begins 0.70 eV above that."]}, "run_times": {"this_property": ["Our DFT code, r²SCAN single point with density of states (12 atoms, 100 k-points, 847-point k-mesh for the density of states): 15 s on 16 vCPUs (Intel Xeon)."]}}